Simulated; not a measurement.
{"formula": "In2MoO6", "space_group": "P4_2/mnm", "property": "point defect", "of": {"defect": "Nb on Mo's site"}, "method": {"name": "DD-RSH-CAM supercell at one k-point, with the atoms held where r²SCAN left them after a search in PBEsol, and corrected for its size", "program": "VASP 6.6.1, with our DFT code for the band gap and the permittivities, and pydefect 0.10.1 for the correction", "known_error": "Four deep acceptors' levels were 0.4 to 1.2 eV deeper than measured."}, "notes": ["Charges from +1 to −1 were calculated, in a supercell of 72 atoms whose images lie 9.6 Å apart. There, at one mean-value k-point, away from Γ, VASP relaxed nine defect structures with PBEsol, and then, with r²SCAN, the best at each charge that the defect held. A relaxation stops, often at its first step in the second functional, once it is predicted to gain under 4 meV more in the first or 8 meV in the second, and that gain is counted. One that runs out of steps may have up to 50 meV left. The size correction (after Kumagai and Oba) uses a static permittivity of 38 to 40 by axis.", "VASP then ran DD-RSH-CAM on four of the defect's structures and on the perfect cell, with the atoms held. Those are the states that were stable in r²SCAN or might become so, with any other spin that lay lowest in PBEsol but that neither of the two could hold, and the hybrid hasn't tested any other charge. The valence-band top is the perfect cell's highest level, moved by r²SCAN's step from its k-point to the true top, and the gap of 3.1 eV is DD-RSH-CAM's by our DFT code. DD-RSH-CAM's share of exact exchange falls from 100% at short range to 17% at long range, which is the inverse of the crystal's electronic permittivity, and is half way between at 0.3 Å. Where a band edge is made of d levels whose shell isn't full, DD-RSH-CAM's gap can be far too wide: by 1 to 3 eV in the monoxides from MnO to NiO (Liu et al., 2020, J. Phys.: Condens. Matter 32, 015502). In our tests it is 0.7 eV too wide in TiO₂, whose shell is empty, and in LiCoO₂, whose cobalt has no moment, it is 6.5 eV where HSE06 gives 4.2.", "Where Nb has a partly filled d or f shell, its levels are less sure, since its structures and spins come from semilocal functionals, and a hybrid too can misplace such a shell.", "This Nb has no valence electron left to give once the defect's charge is −1, so at +1 the further holes are on the host's atoms. Only the nearest neighbours are listed, so longer bonds may be left out.", "The remaining notes are on the crystal's structure and ground state.", "The gap in r²SCAN is typically 20 to 30% too narrow, by our tests."], "caution": "Some of these results are doubtful; see the notes after them.", "structure": {"cell": {"a": 4.815, "c": 9.549}, "sites": [["In", "4e", 0, 0, 0.3354], ["Mo", "2a", 0, 0, 0], ["O", "4f", 0.2827, 0.2827, 0], ["O", "8j", 0.3118, 0.3118, 0.3505]], "relaxed_in": "r²SCAN", "starting_structure": "a calculated one from the Alexandria database"}, "values": {"host_band_gap_eV": 3.11, "stable_charges": [1, 0, -1], "transition_levels": [{"charges": "+1/0", "above_valence_band_eV": 1.02, "below_conduction_band_eV": 2.09}, {"charges": "0/-1", "above_valence_band_eV": 1.65, "below_conduction_band_eV": 1.46}]}, "ground_state": {"method": "r²SCAN", "program": "our DFT code", "energy_above_hull_meV_per_atom": 79, "magnetic_order": "none"}, "notes_on_the_results": {"notes": ["As the Fermi level rises through the gap, the defect's charge goes from +1 to 0, then −1. (+1/0) lies 1.02 eV above the valence-band top and 2.09 eV below the conduction-band bottom. (0/−1) lies 1.65 eV above the valence-band top and 1.46 eV below the conduction-band bottom.", "Counting from the valence-band top, the study from r²SCAN's energies, in HSE06's gap of 2.3 eV, has (+1/0) unsettled at 0.46 eV; (0/−1) at 0.78 eV. That puts (0/−1) 1.54 eV below HSE06's conduction-band bottom. That study's energy at a charge of 0 isn't plain r²SCAN's, whose self-interaction tends to spread a carrier. The trapped hole's energy is taken from its orbital, as calculated in the same structure without that carrier.", "At a charge of −1, it has 6 O at 2.01 Å, where Mo had 6 O at 1.92 Å. At a charge of 0, with one unpaired electron and 78% of the atoms' spin on one O, it has 6 O at 1.89 to 2.21 Å, where Mo had 6 O at 1.92 Å. At a charge of +1, it has 6 O at 1.89 to 2.22 Å, where Mo had 6 O at 1.92 Å, and lies 0.4 Å off the site, and one O atom has moved 0.9 Å off its site, and two O have formed a bond of 1.51 Å.", "At a charge of 0, DD-RSH-CAM leaves a force of 1.2 eV/Å, net of any in the perfect cell, on an atom, so that state might gain up to some tenths of an eV by relaxing. With self-interaction taken out, the study in r²SCAN traps a hole 0.78 eV from the valence-band top, at a charge of 0. Methods can differ by half an eV or more on such a carrier, even on one structure.", "In the study in r²SCAN, the last hole at a charge of +1 is bound hardly more deeply, if at all, than one that traps itself in the perfect crystal, which gains 0.56 eV with its self-interaction avoided. So it may belong or pass to the host, and that charge may not be stable."]}, "run_times": {"this_property": ["Our DFT code, r²SCAN DFPT permittivity and Born charges with their ground state (18 atoms, 100 k-points, further k-points of its own for the field's response): 36 s on 16 vCPUs (AMD EPYC).", "Our DFT code, RPA@r²SCAN dielectric matrix at one q-point with its ground state (18 atoms, 4 k-points, 923 empty bands, 150 eV screening cutoff): 24 s on 16 vCPUs (AMD EPYC).", "Our DFT code, DD-RSH-CAM single point (18 atoms, 64 k-points): 58 s on 16 vCPUs (AMD EPYC).", "Our DFT code, r²SCAN single point (18 atoms, 75 k-points): 8 s on 4 vCPUs (Intel Xeon 6975P-C).", "Our DFT code, HSE06 single point (18 atoms, 64 k-points): 39 s on 16 vCPUs (AMD EPYC).", "Our DFT code, r²SCAN single point with band energies (18 atoms, 108 k-points, bands at 4 k-points): 12 s on 4 vCPUs (AMD EPYC).", "Our DFT code, r²SCAN DFPT Γ-point phonons, permittivity and Born charges with their ground state (18 atoms, 100 k-points, further k-points of its own for the field's response): 76 s on 16 vCPUs (AMD EPYC).", "pydefect, finite-size charge corrections, 14 runs: 2 to 3 s each on 4 vCPUs (Intel Xeon), summing to 29 s.", "Its runs, timed or not, include those on the perfect crystal, and the semilocal search for the defect's structures."]}}